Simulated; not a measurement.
{"molecule": "SbH2(SiMe3)", "what": "The cross section and rate for the ionisation of dihydrido(trimethylsilyl)antimony by electrons, with its polarisability, in the gas", "formula": "C3H11SbSi", "ligands": {"SiMe3": "trimethylsilyl"}, "about": "Each species is calculated as one molecule in vacuum, in its lowest form found. Molecules are chosen to fill series, and some have never been made.", "series": ["The ions of MH2(SiMe3), in the gas", "The ions of SbH2X, in the gas", "The ions of SbH₃₋ₙ(SiMe3)ₙ, in the gas"], "method": {"structure": "The lowest form found of the neutral, a singlet, from starts that the learned potential OrbMol-v2 proposed. It was relaxed in ωB97X-D3(BJ), in PySCF.", "cross_section": "The binary-encounter-Bethe (BEB) model of Kim and Rudd (Phys. Rev. A 50, 3954), a formula with no fitted constant, on the binding and kinetic energies of Hartree–Fock orbitals from PySCF 2.15.1. Those are in def2-TZVP. The level with the largest share (93%) of the orbital that ωB97X-D3(BJ)'s ion lacks is moved to ωB97M-V's vertical ionisation energy, as is any that lies above that, and the others keep Hartree–Fock's energies, which are often too deep. The rates depend strongly on those levels, so they're rougher than the peak. It's the total over all the ions that a collision gives, but leaves out excitation followed by autoionisation. Orbitals of like energies are listed together. Atoms beyond Ne have that basis uncontracted, and SBKJC core potentials, after Huo and Kim (Chem. Phys. Lett. 319, 576). Ionisation from those cores is left out.", "on_G₀W₀'s_levels": "The same sum, on ωB97X-D3(BJ)'s orbitals in that basis, with their binding energies from PySCF's G₀W₀ (density-fitted, by analytic continuation), and with no level moved. Each estimates a band of the photoelectron spectrum, without spin–orbit coupling, though beyond about 20 eV a real band often breaks up into satellites. Levels that DFT puts deeper than 40 eV only keep DFT's energies, and are marked so. A level's make-up is Löwdin's, in the free atoms' orbitals.", "dipole_and_polarisability": "ωB97M-V without its VV10 term, in PySCF, with all electrons in x2c-TZVPPall and diffuse functions. The polarisability is the electronic part alone, from the dipole in small static fields."}, "checks_against_measurements": ["On 13 measured peak cross sections of main-group molecules (etchants, CO2 and halides of Si, Ga, Ge and Sn), BEB on Hartree–Fock's levels is off by a mean of 1.54 Å² (20.6%), and it misses the limits that were set beforehand (20% in values, 50% in their differences, and 85% of those with the right sign). Its mean signed error is -9.8%, and its largest is 3.71 Å². Its differences between related molecules are 38% off, and 10 of the 11 that are clearly not zero have the right sign. On those 13, BEB on G₀W₀'s levels is off by 22.7%, and misses the limits too. On 7 more (alcohols, oxides of nitrogen and C2H2), which are too few to judge, the two are off by 12.5% and 20.6%, or 16.1% and 19.5% with a rough value for SiMe4.", "The rates, and the cross sections away from the peak, aren't checked.", "On 240 measured photoelectron bands up to 20 eV, of 50 small closed-shell molecules with no metal (matched in order), G₀W₀ is off by a mean of 0.24 eV (1.6%) and at most 1.0 eV, which passes the limit of 3% that was set beforehand. On 58 measured first bands of closed shells, many with heavy atoms, G₀W₀ is off by a mean of 0.15 eV (1.3%) and at most 0.5 eV, which passes the limit of 3% that was set beforehand. Radicals' aren't checked.", "On 16 measured polarisabilities (of hydrides, halides, three metallocenes and OsO4), ωB97M-V is off by a mean of 0.31 Å³ (3.6%), which passes the limit of 6% that was set beforehand, as do its trends. It had no case like this one, so this counts as unchecked."], "vertical_ionisation_energy_eV": {"ωB97M-V": 8.48, "PBE0-D3(BJ)": 8.41, "r²SCAN-D4": 8.37, "B2GP-PLYP-D3(BJ)": 8.46, "CCSD(T)": 8.53}, "Hartree–Fock_orbitals_[binding_eV,kinetic_eV,electrons]": [[8.7, 12.8, 2, "moved to the ionisation energy"], [10.5, 15.1, 2], [11.9, 26.6, 4], [12.5, 15.4, 2], [14.5, 26.7, 2], [14.9, 25.5, 4], [15.5, 23.4, 6], [16.8, 18.8, 2], [20.2, 8.8, 2], [25.2, 33.0, 4], [26.4, 27.9, 2], [305.0, 435.9, 6]], "BEB_cross_section_Å²": {"10 eV": 0.488, "12 eV": 1.35, "15 eV": 3.43, "20 eV": 7.7, "30 eV": 13.3, "50 eV": 17.2, "70 eV": 17.5, "100 eV": 16.5, "200 eV": 12.4, "500 eV": 7.0, "1000 eV": 4.17}, "its_peak": {"eV": 64, "Å²": 17.6}, "BEB_rate_coefficient_for_Maxwellian_electrons_m³_per_s": {"kT = 2 eV": {"value": 7.5e-16, "with_the_methods'_highest_and_lowest_ionisation_energies": [7.3e-16, 7.9e-16]}, "kT = 3 eV": {"value": 5.1e-15, "with_the_methods'_highest_and_lowest_ionisation_energies": [5e-15, 5.3e-15]}, "kT = 5 eV": {"value": 2.9e-14, "with_the_methods'_highest_and_lowest_ionisation_energies": [2.9e-14, 3e-14]}, "kT = 10 eV": {"value": 1.4e-13, "with_the_methods'_highest_and_lowest_ionisation_energies": [1.4e-13, 1.4e-13]}}, "on_G₀W₀'s_levels": {"G₀W₀_levels_[binding_eV,kinetic_eV,electrons,make-up]": [[8.6, 13.6, 2, "65% Sb 5p"], [10.2, 16.1, 2, "41% Sb 5p, 25% H 1s"], [11.1, 27.3, 4, "62% C 2p"], [11.9, 14.8, 2, "53% H 1s, 35% Sb 5p"], [13.8, 26.7, 4, "58% C 2p, 38% H 1s"], [14.0, 25.8, 2, "59% C 2p, 37% H 1s"], [14.5, 23.6, 6, "58% C 2p, 34% H 1s"], [15.4, 19.0, 2, "49% C 2p, 22% Si 3s"], [18.0, 9.0, 2, "55% Sb 5s, 24% H 1s"], [22.2, 33.9, 4, "52% C 2s, 37% H 1s"], [23.1, 27.7, 2, "48% C 2s, 32% H 1s"], [279.1, 435.5, 6, "99% C 1s", "DFT's"]], "BEB_cross_section_Å²": {"10 eV": 0.402, "12 eV": 1.5, "15 eV": 4.02, "20 eV": 8.89, "30 eV": 15.1, "50 eV": 19.0, "70 eV": 19.2, "100 eV": 18.0, "200 eV": 13.4, "500 eV": 7.54, "1000 eV": 4.48}, "its_peak": {"eV": 62, "Å²": 19.3}, "BEB_rate_coefficient_for_Maxwellian_electrons_m³_per_s": {"kT = 2 eV": 8e-16, "kT = 3 eV": 5.7e-15, "kT = 5 eV": 3.3e-14, "kT = 10 eV": 1.5e-13}, "agreement": "Its first level, at 8.65 eV, is 2% above ωB97M-V's vertical ionisation energy without its spin–orbit shift. Its peak is 10% above that on Hartree–Fock's levels, and its rate at kT = 3 eV is 11% above theirs."}, "in_ωB97M-V": {"dipole_moment_D": 1.54, "mean_polarisability_Å³": 16.9}, "atoms_in_ωB97X-D3(BJ)_Å": "Sb 0.000 0.000 0.000; H 0.719 -1.543 0.077; H -1.206 -0.534 -1.078; C -0.371 -0.395 3.549; Si -1.462 -0.474 2.027; C -2.775 0.860 2.107; C -2.265 -2.160 1.896; H 0.109 0.591 3.645; H -0.965 -0.575 4.461; H 0.424 -1.157 3.508; H -3.426 0.711 2.985; H -2.322 1.861 2.187; H -3.412 0.846 1.208; H -2.897 -2.360 2.778; H -1.505 -2.954 1.832; H -2.898 -2.226 0.998", "run_times": ["ωB97X-D3(BJ) relaxations of a neutral species, with its vibrations, and its single points in four functionals and with spin–orbit coupling, and its ions at that structure, its Hartree–Fock orbitals and its dipole in small fields, in PySCF (16 atoms): 435 s on 8 vCPUs (Intel Xeon).", "ωB97X-D3(BJ) single points of a neutral and its cation, with the neutral's Hartree–Fock orbitals and G0W0 levels, in PySCF (16 atoms): 105 s on 4 vCPUs (AMD EPYC)."]}